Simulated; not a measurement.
{"formula": "FrNp2O7", "space_group": "P2/m", "property": "band gap", "method": {"name": "HSE06, without phonons or spin–orbit coupling", "program": "dft", "known_error": "We have no test on such magnets, and in our tests on four magnetic dioxides of actinides HSE06 missed the measured gap by 0.3 eV on average."}, "notes": ["Whether the gap is direct is judged in the zone of the magnetic cell, which is twice as large as the crystal's primitive cell and folds its bands.", "Spin–orbit coupling, which is left out, splits a partly filled f shell, and may change this gap markedly.", "The remaining notes are on the crystal's structure and ground state.", "Nearly all the compounds of Fr from which the hull is built are copies of like elements' compounds, so a missing competing phase is likelier than usual.", "A partly filled 5f shell has several states in r²SCAN, and a calculation can end in one that is up to 0.1 eV per atom above the lowest, with another gap and another ranking of the magnetic orders.", "The ground state's moments on neptunium are the spins alone, without the orbital moments that spin–orbit coupling brings. The real moments on neptunium, and their order, may be quite different, or they may vanish.", "r²SCAN puts the filled 5f levels of neptunium too high and the empty ones too low, so the real gap may be much wider than r²SCAN's, as it was by 1.5 to 2 eV in our tests of three dioxides.", "r²SCAN can choose the wrong magnetic order, or give one to a crystal that really has none."], "values": {"band_gap_eV": 0.49, "gap_type": "direct", "least_direct_gap_eV": 0.49, "band_gap_with_spin_orbit_eV": null, "sizes_of_the_largest_moments_within_atomic_spheres_μB": {"Np": 0.45}}, "structure": {"cell": {"a": 6.699, "b": 4.178, "c": 7.033, "beta": 106.75}, "sites": [["Fr", "1a", 0, 0, 0], ["Np", "2n", 0.3846, 0.5, 0.6897], ["O", "1e", 0.5, 0.5, 0], ["O", "2m", 0.3843, 0, 0.6901], ["O", "2n", 0.1224, 0.5, 0.7084], ["O", "2n", 0.3444, 0.5, 0.3391]], "relaxed_in": "r²SCAN", "starting_structure": "a guess, made by putting other elements into another crystal's structure, with its cell estimated from like compounds, by learned potentials and a fit to DFT's volumes"}, "ground_state": {"method": "r²SCAN", "program": "dft", "energy_above_hull_meV_per_atom": 58, "band_gap_eV": 0.11, "band_gap_with_spin_orbit_eV": 0.09, "magnetic_order": "antiferromagnetic"}, "notes_on_the_results": {"notes": ["HSE06 with spin–orbit coupling isn't set up here for magnets. The change that the coupling makes in r²SCAN would leave a gap of 0.47 eV, but what it does to this partly filled shell there needn't hold in HSE06."]}, "run_times": {"this_property": ["HSE06 single point with band energies, 3 runs (20 atoms, 16 k-points, spin-polarised): from 8.2 min to 12 min (both of those: bands at 7 k-points) on 32 vCPUs (Intel Xeon), summing to 29 min.", "PBEsol+U single point, 2 runs (20 atoms, 9 k-points, spin-polarised): 30 to 46 s each on 4 vCPUs (Intel Xeon).", "PBEsol+U search for the lowest filling of the orbitals (20 atoms, 9 k-points, spin-polarised, light settings): 3.5 min on 4 vCPUs (Intel Xeon).", "Together these used 16 vCPU-hours."]}}